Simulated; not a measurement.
{"formula": "FeI2", "space_group": "P-3m1", "property": "relaxed structure and ground state", "method": {"name": "PBE", "program": "dft", "in_general": "The crystal is relaxed with density functional theory in a plane-wave PAW code, using PBE, a GGA functional, with spin. DFT starts from a learned potential's guess (PET-MAD or PET-OMat) where that lies near the starting structure, and from the starting structure too where the guess goes far. A few collinear magnetic orders are tried wherever a moment survives, and the relaxation keeps the starting symmetry unless such an order lowers it. All this is at 0 K, for perfectly ordered crystals, without zero-point energy, spin–orbit coupling, a Hubbard U or long-range dispersion forces.", "caveats": ["The ground state's runs didn't search the filling of the open d or f shell, so a state of lower energy, perhaps with a gap, may have been missed."]}, "caution": "Some of these results are doubtful; see the notes after them.", "structure": {"cell": {"a": 4.021, "c": 7.575}, "sites": [["Fe", "1a", 0, 0, 0], ["I", "2d", "1/3", "2/3", 0.2127]], "relaxed_in": "PBE", "starting_structure": "a calculated one from the Materials Project", "before_relaxation": {"space_group": "P-3m1", "cell": {"a": 4.038, "c": 7.041}, "sites": [["Fe", "1a", 0, 0, 0], ["I", "2d", "1/3", "2/3", 0.2272]]}}, "values": {"volume_Å3_per_atom": 35.35, "density_g_per_cm3": 4.85, "formation_energy_eV_per_atom": -0.095, "band_gap_eV": 0.0, "magnetic_order": "antiferromagnetic", "net_spin_moment_μB_per_formula_unit": 0.0, "largest_atomic_spin_moment_μB": 3.44}, "measured": ["Measured at an unlisted temperature: a = 4.040 Å and c = 6.750 Å (Wyckoff, Crystal Structures, volume 1, 1963; COD 9009103). The relaxed volume is 11.2% larger. Only the cell is compared, since that entry's coordinates are uncertain."], "notes_on_the_results": {"notes": ["Relaxed FeI₂: space group P-3m1, 3 atoms in the primitive cell, 35.35 Å³ per atom, 4.85 g/cm³", "Neighbours: Fe has 6 I at 2.83 Å [FeI₆ octahedron]. I has 3 Fe at 2.83 Å.", "The strongest bonds, judged by their lengths, form layers, and the shortest contact between those is I–I at 4.93 Å.", "Formation energy: −0.095 eV per atom, from ferromagnetic bcc Fe (space group Im-3m) and solid I₂ (space group Cmce).", "Magnetism: undecided, since the lowest states are too close to rank with confidence. One has a net moment of 4.0 μB per formula unit, and the results here are for another, which is antiferromagnetic, with no net moment. Spins are parallel out to 6.96 Å, and opposed in all of the Fe–Fe pairs at 7.57 Å and in none at 8.04 Å. The spins form alternating (001) layers, 7.6 Å apart. The moments within atomic spheres, whose radii are about 0.4 of each atom's shortest bond and so grow with it, are Fe ±3.44, I ±0.16 μB.", "This is the lowest state found from 17 collinear starts. On the structure relaxed from parallel spins, rougher runs with fewer k-points give the states these energies in meV per Fe, by the share of Fe–Fe pairs that are opposed: this order (none at 4.02 Å and all at 7.72 Å), −1.7; none at 4.02 Å and half at 7.72 Å, −0.9; parallel, 0; 1/3 at 4.02 Å and all at 7.72 Å, +15.1. With each relaxed and with the full k-points, this state lies 1.9 meV per Fe below parallel spins. The list leaves out further states, from +25 up.", "The Fe ions lie on a symmetry axis with their d level partly filled. Uniform strains that split it led to no clearly lower state, but no run started from a Jahn–Teller distortion that alternates from ion to ion. So PBE could have missed a gap that needs such a distortion, or an order of the orbitals or charges.", "Band gap (PBE): none, so it is a metal. The density of states at the Fermi level, averaged over about 0.1 eV, is 0.98 per eV per atom."]}, "run_times": {"this_calculation": ["PBE single point, 24 runs: from 2 s (3 atoms, 196 k-points, light settings) to 59 s (12 atoms, 64 k-points, spin-polarised, light settings) on 4 vCPUs, summing to 7.3 min.", "PBE relaxation, 4 runs: from 5 s (3 atoms, 450 k-points, 2 steps) to 1.7 min (3 atoms, 405 k-points, spin-polarised, 15 steps) on 4 vCPUs, summing to 3.0 min.", "PBE relaxation, 4 runs (spin-polarised): from 4 s (6 atoms, 225 k-points, 2 steps) to 59 s (6 atoms, 1,445 k-points, 8 steps) on 16 vCPUs, summing to 2.5 min.", "PBE single point with band energies (6 atoms, 1,445 k-points, bands at 155 k-points, spin-polarised): 14 s on 16 vCPUs (AMD EPYC).", "Together these used 85 vCPU-minutes."]}}